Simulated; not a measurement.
{"material": "I4/mcm Ta₂B(001) on Pnma CsPbBr₃(010)", "family": "metals on semiconductors and insulators", "design": {"substrate": "CsPbBr3", "film": "Ta2B", "fit": 1}, "method": "One abrupt interface between two stoichiometric slabs in vacuum, at 0 K, with the film strained to the substrate. Indices are on the axes of each space group's standard setting. Each crystal was relaxed beforehand in r²SCAN+rVV10 in VASP. The learned potential PET-MAD ranked its faces and endings, and with D3 chose the arrangement, and but for magnetic metals and some other magnets set the film's thinning and inner displacements and each slab's far face, which DFT holds as they are. r²SCAN+rVV10 in our DFT code (PAW, 480 eV, dipole correction) relaxed up to 6 Å on each side of the interface, and the same atoms of each slab alone, for up to three pairs of endings. The values are those of the pair with the highest work of separation less the cost of its two cuts, which is the potential's less what the bare slabs gain in DFT. Band edges are those of the unstrained bulk crystals in HSE06, plus any spin–orbit shift, lined up by the atoms' potentials in each slab's middle, and followed to the interface along any field there. The spin–orbit shifts of CsPbBr₃ are HSE06's own, on that build. They're how far the whole zone's edges move, against the mean potential, when the coupling is turned on.", "check_against_measurements": {"summary": "The barriers were compared with published measurements on 249 pairs, whatever face was measured and with a pair's two barriers related by its measured gap, and were 0.45 eV off for electrons and 0.53 for holes (root mean square), with the largest misses on wide gaps. Their differences between two substrates under one metal beat predicting none, though for electrons only narrowly without the gaps of over 5 eV, but those between two metals on one substrate didn't: they were 0.44 eV off against 0.38, though 70% of those measured at 0.2 eV or more had the right sign. The works were compared with those of 62 pairs, mostly from liquid drops on ceramics or glass and then raised by 28% (the median by which the solid metals' calculated surface energies exceed their liquids' measured surface tensions), and were 0.76 J/m² too high on average, most of all on nitrides, SiC and diamond, and their differences were worse than predicting none (1.04 against 0.54 J/m²). The dipole is unchecked. Where two metals' barriers were calculated to differ by 0.65 eV or more, the measured difference was typically a third of that, so a ranking of metals is the calculation's, and may not hold in real contacts. The 25 electron barriers that were calculated at 0.6 eV or less, with 1.5 eV or more for holes, were 0.5 eV too low on average. About a fifth of the library was added after this comparison: most of its magnets, ordered alloys and semimetals, every crystal of over 24 atoms, and those with Pr, Nd or a noble gas. Eleven electron barriers with those metals, seven of them Cr's, were then 0.77 eV off, or 0.43 without Cr on BN, which was 2.2 eV too low. Three more were stopped unfinished.", "properties": {"electron barrier": {"bar": "missed, with an error in a change of substrate of 0.63 eV, against a bar of 0.40 and 1.31 for predicting no change", "least_change_taken_as_resolved": "0.65 eV"}, "hole barrier": {"bar": "missed, with an error in a change of substrate of 0.80 eV, against a bar of 0.40 and 1.71 for predicting no change", "least_change_taken_as_resolved": "0.8 eV"}}, "failed": {"a barrier's change between two metals on one substrate": "an error of 0.44 eV, against a bar of 0.40 and 0.38 for predicting no change", "work of separation": "an error in a change of 1.04 J/m², against a bar of 0.45 and 0.54 for predicting no change"}}, "known_limit": "Against measurements of liquid metals on crystals with a gap, this method's works of separation did worse than predicting no change. They are those of ideal, clean faces, and can be many times the measured ones, above all on diamond, SiC and nitrides.", "warnings": ["Nothing tests how far the two crystals would react in time, or whether this interface could be grown. Other faces, endings or oxygen contents can give very different values."], "caution": "Some of these results are doubtful; see the notes after them.", "substrate": {"formula": "CsPbBr3", "space_group": "Pnma", "lattice_lengths_A": [8.429, 11.757, 7.938], "face": "(010)", "cells_in_the_ending": 1, "outer_planes_before_relaxing": "Br₂, Pb₂ at 0.4 Å, Br₂ at 0.8 Å", "on_the_relaxed_bare_face": "each element's outermost atom lies at a depth of 0.0 Å for Br, 0.2 Å for Pb and 3.1 Å for Cs", "hse06_gap_eV": 1.47, "r2scan_rvv10_gap_without_spin_orbit_coupling_eV": 2.33, "spin_orbit_coupling_included": true, "bare_ionisation_energy_eV": 5.86, "bare_electron_affinity_eV": 4.39}, "film": {"formula": "Ta2B", "space_group": "I4/mcm", "lattice_lengths_A": [5.768, 5.768, 4.861], "face": "(001)", "cells_in_the_ending": 1, "outer_planes_before_relaxing": "Ta₄, B₂ at 1.2 Å, Ta₄ at 2.4 Å", "on_the_relaxed_bare_face": "each element's outermost atom lies at a depth of 0.0 Å for Ta and 1.2 Å for B", "note": "The lattice lengths are the unstrained crystal's, and the bare levels the strained film's.", "bare_work_function_eV": 5.01}, "fit": "2 cells of Ta₂B(001) on 1 of CsPbBr₃(010), with [110] along [001], in 66.9 Å² and 100 atoms; the film is strained by +3.3% and −2.7% in the plane and +0.1% along its normal", "values": {"electron_barrier_eV": 0.5, "hole_barrier_eV": 0.98, "work_of_separation_J_per_m2": 1.57, "shortest_distance_across_A": 2.66, "interface_dipole_eV": 0.12}, "standard_errors": {}, "definitions": {"electron_barrier_eV": "The substrate's conduction edge less the Fermi level.", "hole_barrier_eV": "The Fermi level less the substrate's valence edge.", "work_of_separation_J_per_m2": "The energy to part the interface into two relaxed slabs, with the film still strained.", "shortest_distance_across_A": "The shortest distance between an atom of the substrate and one of the film.", "interface_dipole_eV": "How far joining raises the film's levels against the substrate's, from where a common vacuum level puts them."}, "search": ["the learned potential PET-MAD, with D3's dispersion, relaxed 48 placings of 6 pairs of endings, and has a work of separation of 1.67 J/m² for this one", "CsPbBr₃ ends, before relaxing and in one cell of its face, in Br₂, Pb₂ at 0.4 Å, Br₂ at 0.8 Å", "Ta₂B ends, before relaxing and in one cell of its face, in Ta₄, B₂ at 1.2 Å, Ta₄ at 2.4 Å"], "other_endings": ["in the same DFT with Ta₂B ending in B, Ta₄ at 1.2 Å, B₂ at 2.4 Å (the cut goes through a plane of B₂, and leaves it partly filled, with B), which ranks 0.33 J/m² behind: electron barrier 0.56 eV, hole barrier 0.92 eV, dipole +0.30 eV and work of separation 1.22 J/m², with a bare work function of 5.25 eV for Ta₂B and B–Pb nearest across (its joined cell's furthest atom, of Br, moved 2.00 Å; less sure, for a rearranged joined cell and the start of a reaction or of mixing)", "in the same DFT with Ta₂B ending in B₂, Ta₄ at 1.2 Å, B₂ at 2.4 Å, which ranks 0.92 J/m² behind: electron barrier 0.83 eV, hole barrier 0.65 eV, dipole +0.23 eV and work of separation 0.68 J/m², with a bare work function of 5.45 eV for Ta₂B and Ta–Br nearest across (its joined cell's furthest atom, of Br, moved 1.16 Å; less sure, for the start of a reaction or of mixing)"], "bonding": "shortest distance across 2.66 Å (Ta–Br, the film's atom first); contacts within 1.17 times their covalent radii and 0.7 Å of both atoms' shortest: Ta–Br 16.4 per nm² at 2.66–3.01 Å, Ta–Pb 6.0 per nm² at 2.94–3.26 Å", "structure": {"cell_A": [[7.938, 0.0, 0.0], [0.0, 8.429, 0.0], [0.0, 0.0, 48.0]], "symbols": "Cs Cs Br Br Br Br Pb Pb Br Br Cs Cs Br Br Br Br Pb Pb Br Br Cs Cs Br Br Br Br Pb Pb Br Br Cs Cs Br Br Br Br Pb Pb Br Br B B Ta Ta Ta Ta B B Ta Ta Ta Ta B B Ta Ta Ta Ta B B Ta Ta Ta Ta B B Ta Ta Ta Ta B B Ta Ta Ta Ta B B Ta Ta Ta Ta B B Ta Ta Ta Ta B B Ta Ta Ta Ta B B Ta Ta Ta Ta", "substrate_atoms": 40, "positions_from_the_learned_potential_A": [[4.01, 7.87, 7.4], [7.91, 3.66, 7.4], [3.62, 4.26, 7.11], [0.33, 0.03, 7.11], [5.49, 1.66, 9.72], [6.42, 5.88, 9.72], [3.96, 4.21, 10.04], [0.01, 8.42, 10.03], [2.47, 6.78, 10.51], [1.5, 2.57, 10.51], [3.79, 0.58, 13.07], [0.18, 4.8, 13.07], [4.48, 4.18, 13.07], [7.43, 8.4, 13.07], [1.51, 2.56, 15.6], [2.46, 6.78, 15.6], [0.0, 0.0, 16.01], [3.97, 4.21, 16.01], [6.43, 5.87, 16.42], [5.48, 1.65, 16.42], [4.15, 7.85, 18.95], [7.76, 3.63, 18.95], [3.46, 4.25, 18.95], [0.51, 0.03, 18.95], [5.48, 1.65, 21.48], [6.43, 5.87, 21.48], [3.97, 4.21, 21.89], [0.0, 0.0, 21.89], [2.46, 6.78, 22.29], [1.51, 2.56, 22.29], [3.94, 0.61, 24.56], [0.04, 4.77, 24.65], [4.41, 4.21, 24.78], [7.49, 8.38, 24.83], [7.91, 2.07, 28.73], [2.16, 5.18, 27.72], [1.7, 8.03, 27.89], [3.74, 2.49, 28.04], [6.16, 5.12, 28.5], [5.14, 8.27, 28.45], [0.07, 1.95, 40.89], [4.03, 1.95, 40.89], [7.38, 4.06, 40.27], [0.7, 8.27, 40.27], [6.02, 1.26, 40.24], [2.05, 2.64, 40.24], [0.07, 6.16, 39.06], [0.07, 1.95, 39.06], [7.36, 8.27, 37.83], [0.71, 4.06, 37.83], [2.05, 1.25, 37.81], [6.02, 2.65, 37.81], [0.06, 1.95, 36.57], [0.06, 6.16, 36.57], [7.34, 4.05, 35.39], [0.73, 8.28, 35.38], [6.03, 1.24, 35.39], [2.04, 2.65, 35.38], [0.07, 6.16, 34.21], [0.06, 1.95, 34.05], [7.36, 8.23, 32.97], [0.72, 4.09, 32.97], [2.08, 1.24, 32.99], [5.99, 2.66, 32.99], [0.05, 1.95, 31.91], [0.08, 6.14, 31.65], [7.4, 4.0, 30.59], [0.65, 8.3, 30.59], [6.01, 1.33, 30.56], [2.06, 2.6, 30.6], [4.04, 6.16, 40.89], [0.07, 6.16, 40.89], [3.41, 8.27, 40.27], [4.67, 4.06, 40.27], [2.05, 5.48, 40.24], [6.02, 6.85, 40.24], [4.04, 1.95, 39.06], [4.04, 6.16, 39.06], [3.39, 4.06, 37.83], [4.68, 8.27, 37.83], [6.02, 5.46, 37.81], [2.05, 6.86, 37.81], [4.03, 6.16, 36.57], [4.03, 1.95, 36.57], [3.37, 8.27, 35.39], [4.7, 4.06, 35.39], [2.05, 5.46, 35.39], [6.02, 6.87, 35.39], [4.03, 1.95, 34.18], [4.03, 6.16, 34.21], [3.39, 4.07, 32.95], [4.67, 8.25, 32.95], [6.01, 5.48, 32.94], [2.06, 6.84, 32.94], [4.05, 6.16, 31.53], [4.04, 1.93, 31.77], [3.38, 8.34, 30.57], [4.64, 3.94, 30.54], [2.02, 5.52, 30.43], [6.1, 6.84, 30.53]], "relaxed_positions_A": [[4.01, 7.87, 7.4], [7.91, 3.66, 7.4], [3.62, 4.26, 7.11], [0.33, 0.03, 7.11], [5.49, 1.66, 9.72], [6.42, 5.88, 9.72], [3.96, 4.21, 10.04], [0.01, 8.42, 10.03], [2.47, 6.78, 10.51], [1.5, 2.57, 10.51], [3.79, 0.58, 13.07], [0.18, 4.8, 13.07], [4.48, 4.18, 13.07], [7.43, 8.4, 13.07], [1.51, 2.56, 15.6], [2.46, 6.78, 15.6], [0.0, 0.0, 16.01], [3.97, 4.21, 16.01], [6.43, 5.87, 16.42], [5.48, 1.65, 16.42], [4.15, 7.85, 18.95], [7.76, 3.63, 18.95], [3.46, 4.25, 18.95], [0.51, 0.03, 18.95], [5.48, 1.65, 21.48], [6.43, 5.87, 21.48], [3.97, 4.21, 21.89], [0.0, 0.0, 21.89], [2.46, 6.78, 22.29], [1.51, 2.56, 22.29], [4.0, 0.56, 24.5], [0.12, 4.78, 24.68], [4.46, 4.19, 24.78], [7.53, 8.39, 24.88], [7.84, 2.11, 28.63], [2.43, 5.39, 27.74], [1.65, 8.17, 27.77], [3.68, 2.47, 28.03], [6.1, 5.1, 28.43], [5.09, 8.22, 28.45], [0.04, 1.94, 40.83], [4.0, 1.95, 40.84], [7.34, 4.05, 40.22], [0.67, 8.27, 40.22], [5.99, 1.26, 40.19], [2.02, 2.64, 40.19], [0.03, 6.16, 39.01], [0.03, 1.95, 39.01], [7.33, 8.27, 37.77], [0.68, 4.05, 37.77], [2.02, 1.25, 37.76], [5.99, 2.65, 37.76], [0.03, 1.95, 36.52], [0.03, 6.16, 36.52], [7.3, 4.05, 35.35], [0.7, 8.27, 35.35], [5.98, 1.23, 35.36], [2.02, 2.66, 35.35], [0.04, 6.16, 34.13], [0.03, 1.95, 34.12], [7.34, 8.25, 32.93], [0.68, 4.06, 32.95], [2.01, 1.24, 32.96], [5.98, 2.65, 32.96], [0.01, 1.96, 31.77], [0.06, 6.15, 31.63], [7.39, 4.03, 30.51], [0.64, 8.32, 30.52], [5.98, 1.36, 30.5], [2.03, 2.63, 30.6], [4.0, 6.16, 40.83], [0.03, 6.16, 40.84], [3.37, 8.27, 40.22], [4.64, 4.05, 40.22], [2.02, 5.47, 40.19], [5.99, 6.85, 40.19], [4.0, 1.95, 39.01], [4.0, 6.16, 39.01], [3.36, 4.05, 37.77], [4.65, 8.27, 37.77], [5.99, 5.46, 37.76], [2.02, 6.86, 37.76], [4.0, 6.16, 36.52], [4.0, 1.95, 36.52], [3.33, 8.28, 35.34], [4.67, 4.05, 35.35], [2.02, 5.45, 35.36], [5.99, 6.88, 35.35], [4.0, 1.95, 34.09], [4.0, 6.16, 34.17], [3.35, 4.07, 32.93], [4.65, 8.25, 32.93], [5.99, 5.47, 32.92], [2.04, 6.83, 32.91], [4.01, 6.14, 31.53], [4.0, 1.92, 31.76], [3.36, 8.32, 30.54], [4.61, 3.89, 30.52], [1.99, 5.5, 30.43], [6.06, 6.78, 30.49]], "largest_force_eV_per_A": 0.025}, "notes_on_the_results": {"warnings": ["Alone, the slab of CsPbBr₃ carries a field, by which its bare levels were moved 0.14 eV.", "The joined cell has rearranged, moving an atom of Br in CsPbBr₃ by 2.1 Å, and another search could end elsewhere.", "The crystals have begun to react or mix, and the values include that. These atoms have lost at least half of their shortest bonds to their own crystal, and are bonded to the other: 1 Br of CsPbBr₃ (from Pb to Ta).", "The calculated cell of CsPbBr₃ differs in shape from its measured one by over 5%, so the fit and the strains may not be the real crystal's.", "The comparison with measurements had no search of the whole zone, and took every spin–orbit shift from r²SCAN, so it doesn't test how the edges of CsPbBr₃ are found here."]}, "run_times": ["structure search with the learned potential PET-MAD and D3 (100 atoms): 198 s on 16 vCPUs (Intel Xeon).", "r²SCAN+rVV10 potentials and edges of a bulk crystal in our DFT code (20 atoms): 8 s on 16 vCPUs (AMD EPYC).", "HSE06 band edges of a bulk crystal in our DFT code (20 atoms): 24 s on 60 vCPUs (AMD EPYC).", "r²SCAN+rVV10 relaxation of a slab in our DFT code, 7 runs (40 to 100 atoms): 32 to 646 s each on 16 vCPUs (Intel Xeon).", "r²SCAN+rVV10 single point of a slab in our DFT code, 7 runs (40 to 100 atoms): 29 to 329 s each on 16 vCPUs (AMD EPYC, Intel Xeon).", "HSE06 band edges of CsPbBr₃, at listed points and over the zone, in our DFT code (20 atoms): 19 s on 16 vCPUs (AMD EPYC).", "HSE06 band edges of CsPbBr₃ over the zone, without and with spin–orbit coupling, each started from r²SCAN, in our DFT code (20 atoms): 194 s on 16 vCPUs (Intel Xeon)."]}